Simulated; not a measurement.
{"material": "amorphous Si₀.₆Dy₀.₄O₁.₅₄N₀.₁₇ on GaN", "family": "amorphous insulators on GaN and silicon carbide", "design": {"channel": "GaN", "host": "Si", "guest": "Dy", "share": 0.4, "nitrogen": 0.1}, "what": "one periodic stack of amorphous Si₀.₆Dy₀.₄O₁.₅₄N₀.₁₇ and GaN(0001), with two interfaces", "formula": "Dy17Ga120H18N129O73Si26", "method": "Quenched from the melt with the learned potential PET-MAD, and partly relaxed in r²SCAN (our DFT code) with the channel's inner planes held. The barriers use this stack's line-up, HSE06 edges for the channel, and dielectric-dependent PBE0 edges for the vibrating glass. The channel is two mirrored halves, whose backs are capped with hydrogen and face each other across a gap.", "check_against_measurements": {"summary": "Barriers for holes were compared with 18 photoemission values from three groups, mostly of simple oxides on GaN. A change of insulator within one group's values was 0.63 eV off, against 1.03 eV for predicting no change, but among the metal oxides alone it was hardly better than predicting no change. Barriers for electrons failed the same check (1.6 eV off, no better than no change), and oxynitrides, the interface's own dipole and the other properties are unchecked.", "properties": {"barrier for holes": {"bar": "missed, with an error in a change of 0.63 eV, where 0.5 was allowed and predicting no change gives 1.03", "least_change_taken_as_resolved": "0.65 eV"}}, "failed": {"barrier for electrons": "an error in a change of 1.63 eV, against a bar of 0.50 and 1.60 for predicting no change"}}, "known_limit": "Against 12 measured cases on GaN and SiC, ten of this method's conduction edges were within about 0.8 eV, as often high as low. MgO's was about 3 eV too low, and that of an oxide of Al and Ti 1.5 eV too high. So a change in the barrier for electrons between insulators was no better than predicting none. Where our DFT code holds a lanthanide's 4f shell in the core, it uses pslibrary's PAW files with an added f projector. That projector was set by agreement with VASP, so a repeat in VASP isn't wholly independent.", "caveats": ["The learned potential treated Dy as Y. DFT has Dy with its 4f shell in the core, so the edges leave out any 4f levels.", "By our own rule, a cell is partly crystallised if its cations' strongest Bragg peak is over half a perfect crystal's. Glassy ones have 0.15 to 0.4 of it, and some lie between.", "The hybrid's gaps of these glasses can miss those of real films by about 2 eV either way. Silica's is 9.9 eV against a measured 8.9 (Afanas'ev and Stesmans, 2000), and MgO's barriers on GaN are 2.3 eV for holes and 0.1 for electrons, against a measured 1.2 and 2.8 (Supardan and colleagues, 2019)."], "against_photoemission": "This very pair wasn't compared. In the check's SiO₂ on GaN, the barrier for holes is within 0.1 eV of the median of 2 series of measurements (whose values span 1.2 eV). Nitrogen moves the valence edge, and this design may miss by another amount.", "quench_ps": 13.8, "partly_crystallised": false, "strongest_bragg_peak_of_the_cations": 0.186, "barriers_ev": {"electrons": 2.909, "holes": 0.66}, "r2scan_gap_at_one_k_point_ev": 1.586, "largest_force_left_ev_angstrom": 0.061, "structure_from_learned_potential": {"lattice_angstrom": [[9.567, 5.524, 0.0], [-9.567, 5.524, 0.0], [0.0, 0.0, 47.056]], "sites_fractional": [["Ga", 0.9995, 0.5061, 0.5959], ["Ga", 0.1697, 0.8363, 0.5953], ["Ga", 0.9995, 0.9942, 0.598], ["Ga", 0.1571, 0.3285, 0.5979], ["Ga", 0.331, 0.6653, 0.5884], ["Ga", 0.3323, 0.1666, 0.5966], ["Ga", 0.4932, 0.4986, 0.5975], ["Ga", 0.6663, 0.8359, 0.5969], ["Ga", 0.4985, 0.0015, 0.5911], ["Ga", 0.6703, 0.3331, 0.5984], ["Ga", 0.8287, 0.6626, 0.5979], ["Ga", 0.8307, 0.164, 0.5932], ["N", 0.1672, 0.6695, 0.5814], ["N", 0.3321, 0.0015, 0.581], ["N", 0.1649, 0.1655, 0.5833], ["N", 0.3274, 0.4962, 0.5822], ["N", 0.4984, 0.8325, 0.5812], ["N", 0.501, 0.3348, 0.5844], ["N", 0.6618, 0.6664, 0.5845], ["N", 0.8347, 0.9975, 0.5824], ["N", 0.6653, 0.1675, 0.5811], ["N", 0.8309, 0.4998, 0.5823], ["N", 0.9983, 0.8274, 0.5831], ["N", 0.996, 0.3351, 0.5826], ["Ga", 0.1648, 0.6669, 0.5398], ["Ga", 0.3322, 0.0005, 0.54], ["Ga", 0.1662, 0.1661, 0.5418], ["Ga", 0.3327, 0.4972, 0.5404], ["Ga", 0.5016, 0.8341, 0.5395], ["Ga", 0.5007, 0.3333, 0.5421], ["Ga", 0.6664, 0.6664, 0.542], ["Ga", 0.8343, 0.9993, 0.541], ["Ga", 0.6675, 0.1687, 0.5401], ["Ga", 0.8324, 0.4999, 0.5414], ["Ga", 0.999, 0.8323, 0.5416], ["Ga", 0.0003, 0.3341, 0.5411], ["N", 0.0, 0.5, 0.5275], ["N", 0.1667, 0.8333, 0.5275], ["N", 0.0, 0.0, 0.5275], ["N", 0.1667, 0.3333, 0.5275], ["N", 0.3333, 0.6667, 0.5275], ["N", 0.3333, 0.1667, 0.5275], ["N", 0.5, 0.5, 0.5275], ["N", 0.6667, 0.8333, 0.5275], ["N", 0.5, 0.0, 0.5275], ["N", 0.6667, 0.3333, 0.5275], ["N", 0.8333, 0.6667, 0.5275], ["N", 0.8333, 0.1667, 0.5275], ["Ga", 0.0, 0.5, 0.4859], ["Ga", 0.1667, 0.8333, 0.4859], ["Ga", 0.0, 0.0, 0.4859], ["Ga", 0.1667, 0.3333, 0.4859], ["Ga", 0.3333, 0.6667, 0.4859], ["Ga", 0.3333, 0.1667, 0.4859], ["Ga", 0.5, 0.5, 0.4859], ["Ga", 0.6667, 0.8333, 0.4859], ["Ga", 0.5, 0.0, 0.4859], ["Ga", 0.6667, 0.3333, 0.4859], ["Ga", 0.8333, 0.6667, 0.4859], ["Ga", 0.8333, 0.1667, 0.4859], ["N", 0.1667, 0.6667, 0.4723], ["N", 0.3333, 1.0, 0.4723], ["N", 0.1667, 0.1667, 0.4723], ["N", 0.3333, 0.5, 0.4723], ["N", 0.5, 0.8333, 0.4723], ["N", 0.5, 0.3333, 0.4723], ["N", 0.6667, 0.6667, 0.4723], ["N", 0.8333, 1.0, 0.4723], ["N", 0.6667, 0.1667, 0.4723], ["N", 0.8333, 0.5, 0.4723], ["N", 0.0, 0.8333, 0.4723], ["N", 1.0, 0.3333, 0.4723], ["Ga", 0.1667, 0.6667, 0.4307], ["Ga", 0.3333, 1.0, 0.4307], ["Ga", 0.1667, 0.1667, 0.4307], ["Ga", 0.3333, 0.5, 0.4307], ["Ga", 0.5, 0.8333, 0.4307], ["Ga", 0.5, 0.3333, 0.4307], ["Ga", 0.6667, 0.6667, 0.4307], ["Ga", 0.8333, 1.0, 0.4307], ["Ga", 0.6667, 0.1667, 0.4307], ["Ga", 0.8333, 0.5, 0.4307], ["Ga", 0.0, 0.8333, 0.4307], ["Ga", 1.0, 0.3333, 0.4307], ["N", 0.0, 0.5, 0.4171], ["N", 0.1667, 0.8333, 0.4171], ["N", 0.0, 0.0, 0.4171], ["N", 0.1667, 0.3333, 0.4171], ["N", 0.3333, 0.6667, 0.4171], ["N", 0.3333, 0.1667, 0.4171], ["N", 0.5, 0.5, 0.4171], ["N", 0.6667, 0.8333, 0.4171], ["N", 0.5, 0.0, 0.4171], ["N", 0.6667, 0.3333, 0.4171], ["N", 0.8333, 0.6667, 0.4171], ["N", 0.8333, 0.1667, 0.4171], ["Ga", 0.0, 0.5, 0.3755], ["Ga", 0.1667, 0.8333, 0.3755], ["Ga", 0.0, 0.0, 0.3755], ["Ga", 0.1667, 0.3333, 0.3755], ["Ga", 0.3333, 0.6667, 0.3755], ["Ga", 0.3333, 0.1667, 0.3755], ["Ga", 0.5, 0.5, 0.3755], ["Ga", 0.6667, 0.8333, 0.3755], ["Ga", 0.5, 0.0, 0.3755], ["Ga", 0.6667, 0.3333, 0.3755], ["Ga", 0.8333, 0.6667, 0.3755], ["Ga", 0.8333, 0.1667, 0.3755], ["N", 0.1667, 0.6667, 0.3619], ["N", 0.3333, 1.0, 0.3619], ["N", 0.1667, 0.1667, 0.3619], ["N", 0.3333, 0.5, 0.3619], ["N", 0.5, 0.8333, 0.3619], ["N", 0.5, 0.3333, 0.3619], ["N", 0.6667, 0.6667, 0.3619], ["N", 0.8333, 1.0, 0.3619], ["N", 0.6667, 0.1667, 0.3619], ["N", 0.8333, 0.5, 0.3619], ["N", 0.0, 0.8333, 0.3619], ["N", 1.0, 0.3333, 0.3619], ["H", 0.3333, 1.0, 0.3402], ["H", 0.1667, 0.1667, 0.3402], ["H", 0.3333, 0.5, 0.3402], ["H", 0.5, 0.8333, 0.3402], ["H", 0.6667, 0.6667, 0.3402], ["H", 0.6667, 0.1667, 0.3402], ["H", 0.8333, 0.5, 0.3402], ["H", 0.0, 0.8333, 0.3402], ["H", 1.0, 0.3333, 0.3402], ["Ga", 0.0071, 0.5216, 0.0015], ["Ga", 0.1552, 0.8162, 0.0024], ["Ga", 0.0132, 0.006, 0.0009], ["Ga", 0.1707, 0.3434, 0.9977], ["Ga", 0.3358, 0.6665, 0.9977], ["Ga", 0.3321, 0.1666, 0.9999], ["Ga", 0.5037, 0.5018, 0.9962], ["Ga", 0.6757, 0.8367, 0.9991], ["Ga", 0.4958, 0.9956, 0.0007], ["Ga", 0.663, 0.3322, 0.0007], ["Ga", 0.8399, 0.6709, 0.0002], ["Ga", 0.8352, 0.17, 0.007], ["N", 0.1815, 0.6671, 0.0171], ["N", 0.3263, 0.9931, 0.0134], ["N", 0.1709, 0.1779, 0.0133], ["N", 0.3386, 0.503, 0.0121], ["N", 0.5053, 0.833, 0.0115], ["N", 0.498, 0.3345, 0.0135], ["N", 0.6675, 0.6671, 0.013], ["N", 0.8414, 0.0054, 0.0138], ["N", 0.6646, 0.1639, 0.0142], ["N", 0.8284, 0.4975, 0.0137], ["N", 0.0007, 0.8366, 0.016], ["N", 0.0014, 0.3431, 0.0114], ["Ga", 0.1695, 0.6672, 0.0568], ["Ga", 0.3317, 0.9989, 0.055], ["Ga", 0.1677, 0.1687, 0.0549], ["Ga", 0.3351, 0.5012, 0.0539], ["Ga", 0.4999, 0.832, 0.0543], ["Ga", 0.4993, 0.3346, 0.0547], ["Ga", 0.6659, 0.6655, 0.0543], ["Ga", 0.8341, 0.9983, 0.0558], ["Ga", 0.6648, 0.1664, 0.0561], ["Ga", 0.8322, 0.5, 0.0552], ["Ga", 0.9997, 0.8332, 0.0562], ["Ga", 0.003, 0.3368, 0.0553], ["N", 0.0, 0.5, 0.0688], ["N", 0.1667, 0.8333, 0.0688], ["N", 0.0, 0.0, 0.0688], ["N", 0.1667, 0.3333, 0.0688], ["N", 0.3333, 0.6667, 0.0688], ["N", 0.3333, 0.1667, 0.0688], ["N", 0.5, 0.5, 0.0688], ["N", 0.6667, 0.8333, 0.0688], ["N", 0.5, 0.0, 0.0688], ["N", 0.6667, 0.3333, 0.0688], ["N", 0.8333, 0.6667, 0.0688], ["N", 0.8333, 0.1667, 0.0688], ["Ga", 0.0, 0.5, 0.1104], ["Ga", 0.1667, 0.8333, 0.1104], ["Ga", 0.0, 0.0, 0.1104], ["Ga", 0.1667, 0.3333, 0.1104], ["Ga", 0.3333, 0.6667, 0.1104], ["Ga", 0.3333, 0.1667, 0.1104], ["Ga", 0.5, 0.5, 0.1104], ["Ga", 0.6667, 0.8333, 0.1104], ["Ga", 0.5, 0.0, 0.1104], ["Ga", 0.6667, 0.3333, 0.1104], ["Ga", 0.8333, 0.6667, 0.1104], ["Ga", 0.8333, 0.1667, 0.1104], ["N", 0.1667, 0.6667, 0.124], ["N", 0.3333, 1.0, 0.124], ["N", 0.1667, 0.1667, 0.124], ["N", 0.3333, 0.5, 0.124], ["N", 0.5, 0.8333, 0.124], ["N", 0.5, 0.3333, 0.124], ["N", 0.6667, 0.6667, 0.124], ["N", 0.8333, 1.0, 0.124], ["N", 0.6667, 0.1667, 0.124], ["N", 0.8333, 0.5, 0.124], ["N", 0.0, 0.8333, 0.124], ["N", 1.0, 0.3333, 0.124], ["Ga", 0.1667, 0.6667, 0.1656], ["Ga", 0.3333, 1.0, 0.1656], ["Ga", 0.1667, 0.1667, 0.1656], ["Ga", 0.3333, 0.5, 0.1656], ["Ga", 0.5, 0.8333, 0.1656], ["Ga", 0.5, 0.3333, 0.1656], ["Ga", 0.6667, 0.6667, 0.1656], ["Ga", 0.8333, 1.0, 0.1656], ["Ga", 0.6667, 0.1667, 0.1656], ["Ga", 0.8333, 0.5, 0.1656], ["Ga", 0.0, 0.8333, 0.1656], ["Ga", 1.0, 0.3333, 0.1656], ["N", 0.0, 0.5, 0.1792], ["N", 0.1667, 0.8333, 0.1792], ["N", 0.0, 0.0, 0.1792], ["N", 0.1667, 0.3333, 0.1792], ["N", 0.3333, 0.6667, 0.1792], ["N", 0.3333, 0.1667, 0.1792], ["N", 0.5, 0.5, 0.1792], ["N", 0.6667, 0.8333, 0.1792], ["N", 0.5, 0.0, 0.1792], ["N", 0.6667, 0.3333, 0.1792], ["N", 0.8333, 0.6667, 0.1792], ["N", 0.8333, 0.1667, 0.1792], ["Ga", 0.0, 0.5, 0.2208], ["Ga", 0.1667, 0.8333, 0.2208], ["Ga", 0.0, 0.0, 0.2208], ["Ga", 0.1667, 0.3333, 0.2208], ["Ga", 0.3333, 0.6667, 0.2208], ["Ga", 0.3333, 0.1667, 0.2208], ["Ga", 0.5, 0.5, 0.2208], ["Ga", 0.6667, 0.8333, 0.2208], ["Ga", 0.5, 0.0, 0.2208], ["Ga", 0.6667, 0.3333, 0.2208], ["Ga", 0.8333, 0.6667, 0.2208], ["Ga", 0.8333, 0.1667, 0.2208], ["N", 0.1667, 0.6667, 0.2344], ["N", 0.3333, 1.0, 0.2344], ["N", 0.1667, 0.1667, 0.2344], ["N", 0.3333, 0.5, 0.2344], ["N", 0.5, 0.8333, 0.2344], ["N", 0.5, 0.3333, 0.2344], ["N", 0.6667, 0.6667, 0.2344], ["N", 0.8333, 1.0, 0.2344], ["N", 0.6667, 0.1667, 0.2344], ["N", 0.8333, 0.5, 0.2344], ["N", 0.0, 0.8333, 0.2344], ["N", 1.0, 0.3333, 0.2344], ["H", 0.3333, 1.0, 0.2561], ["H", 0.1667, 0.1667, 0.2561], ["H", 0.3333, 0.5, 0.2561], ["H", 0.5, 0.8333, 0.2561], ["H", 0.6667, 0.6667, 0.2561], ["H", 0.6667, 0.1667, 0.2561], ["H", 0.8333, 0.5, 0.2561], ["H", 0.0, 0.8333, 0.2561], ["H", 1.0, 0.3333, 0.2561], ["O", 0.2681, 0.7523, 0.7714], ["N", 0.0318, 0.9882, 0.9614], ["O", 0.8745, 0.4973, 0.6822], ["N", 0.1461, 0.331, 0.6374], ["Si", 0.6991, 0.189, 0.8099], ["O", 0.4528, 0.8252, 0.8332], ["Si", 0.4202, 0.4171, 0.7075], ["Dy", 0.3684, 0.1101, 0.7152], ["O", 0.7392, 0.6898, 0.871], ["O", 0.7991, 0.1476, 0.8275], ["O", 0.8113, 0.9673, 0.8643], ["O", 0.6394, 0.8719, 0.6338], ["O", 0.7483, 0.5449, 0.9138], ["O", 0.0161, 0.6891, 0.7467], ["Si", 0.806, 0.8305, 0.8507], ["O", 0.6791, 0.7858, 0.8261], ["Si", 0.2341, 0.556, 0.6999], ["Si", 0.3647, 0.321, 0.7696], ["O", 0.3372, 0.1301, 0.6351], ["O", 0.326, 0.5037, 0.7196], ["O", 0.4947, 0.1373, 0.9169], ["O", 0.704, 0.0294, 0.7326], ["O", 0.026, 0.6541, 0.8246], ["Dy", 0.2159, 0.5412, 0.7877], ["Si", 0.1811, 0.0296, 0.9408], ["O", 0.7439, 0.3544, 0.8127], ["O", 0.7265, 0.867, 0.9606], ["Si", 0.4335, 0.4299, 0.8584], ["Dy", 0.1027, 0.2802, 0.737], ["Si", 0.1217, 0.2811, 0.8382], ["O", 0.7052, 0.8506, 0.6965], ["O", 0.5043, 0.0907, 0.7489], ["O", 0.0036, 0.9692, 0.6359], ["Si", 0.7556, 0.0134, 0.7017], ["O", 0.231, 0.9217, 0.7416], ["O", 0.8525, 0.833, 0.9171], ["Si", 0.7202, 0.7236, 0.7095], ["N", 0.2811, 0.4987, 0.9094], ["O", 0.503, 0.0097, 0.6324], ["Dy", 0.6452, 0.6494, 0.7819], ["Si", 0.6997, 0.4596, 0.8271], ["O", 0.036, 0.6691, 0.9766], ["N", 0.2638, 0.6997, 0.8746], ["O", 0.8615, 0.7334, 0.6961], ["O", 0.4882, 0.0116, 0.9614], ["O", 0.3329, 0.2935, 0.7335], ["O", 0.6313, 0.2942, 0.9627], ["O", 0.1266, 0.4259, 0.8278], ["Dy", 0.5659, 0.1939, 0.8736], ["O", 0.7588, 0.754, 0.7431], ["O", 0.8286, 0.707, 0.962], ["O", 0.4512, 0.4868, 0.6362], ["O", 0.3691, 0.994, 0.6796], ["Si", 0.3681, 0.6344, 0.8869], ["O", 0.4729, 0.3956, 0.8893], ["Dy", 0.3914, 0.8845, 0.9199], ["O", 0.9554, 0.8516, 0.8409], ["Si", 0.1275, 0.0833, 0.7906], ["Si", 0.3403, 0.8485, 0.8535], ["N", 0.4461, 0.5942, 0.858], ["O", 0.6966, 0.3331, 0.6367], ["O", 0.1881, 0.1219, 0.9141], ["Si", 0.6699, 0.1474, 0.7459], ["O", 0.2735, 0.3168, 0.85], ["O", 0.3031, 0.3467, 0.6801], ["O", 0.1388, 0.0349, 0.7022], ["Si", 0.3517, 0.9991, 0.6468], ["O", 0.0426, 0.0752, 0.7611], ["Si", 0.5049, 0.7125, 0.8305], ["O", 0.9224, 0.1173, 0.6965], ["O", 0.021, 0.5434, 0.634], ["N", 0.3367, 0.1513, 0.9598], ["N", 0.2457, 0.8974, 0.8334], ["O", 0.004, 0.2313, 0.8634], ["O", 0.5397, 0.1098, 0.8209], ["O", 0.1888, 0.8866, 0.933], ["O", 0.084, 0.9131, 0.795], ["O", 0.2521, 0.3726, 0.7753], ["O", 0.6658, 0.0471, 0.6783], ["Dy", 0.669, 0.4629, 0.6662], ["O", 0.973, 0.6615, 0.884], ["Dy", 0.0461, 0.5388, 0.8594], ["Si", 0.8344, 0.1249, 0.8602], ["O", 0.4996, 0.5055, 0.9569], ["Dy", 0.9269, 0.3561, 0.6583], ["Dy", 0.9813, 0.6684, 0.9325], ["O", 0.2158, 0.853, 0.6345], ["Si", 0.0736, 0.8201, 0.8253], ["N", 0.3028, 0.163, 0.7848], ["Dy", 0.3575, 0.99, 0.7893], ["Si", 0.3018, 0.4418, 0.6527], ["Si", 0.8059, 0.5947, 0.8824], ["Dy", 0.0922, 0.1259, 0.6665], ["O", 0.5333, 0.4024, 0.8355], ["O", 0.5055, 0.3317, 0.6973], ["O", 0.7607, 0.6005, 0.8102], ["O", 0.1763, 0.3784, 0.9585], ["Si", 0.4943, 0.1599, 0.9506], ["O", 0.4524, 0.6383, 0.7997], ["O", 0.0519, 0.4198, 0.7572], ["O", 0.0753, 0.4086, 0.6975], ["O", 0.4973, 0.7596, 0.9059], ["O", 0.062, 0.5228, 0.9301], ["O", 0.7527, 0.2862, 0.7274], ["Si", 0.8708, 0.8679, 0.95], ["Dy", 0.6293, 0.6607, 0.9239], ["Si", 0.2006, 0.5172, 0.9389], ["O", 0.3039, 0.5786, 0.6676], ["O", 0.8157, 0.6437, 0.6367], ["Dy", 0.0099, 0.8861, 0.7354], ["O", 0.5251, 0.4384, 0.7704], ["N", 0.1964, 0.6738, 0.7128], ["Si", 0.1886, 0.7563, 0.7424], ["O", 0.7602, 0.4618, 0.8601], ["O", 0.5757, 0.5752, 0.7026], ["O", 0.4341, 0.9708, 0.8762], ["O", 0.746, 0.1723, 0.8795], ["O", 0.3045, 0.6622, 0.9581], ["Dy", 0.001, 0.7095, 0.6613], ["Si", 0.6515, 0.0139, 0.6449], ["Dy", 0.9437, 0.483, 0.727], ["O", 0.0768, 0.1522, 0.8155], ["O", 0.7287, 0.1627, 0.778], ["O", 0.7971, 0.1469, 0.6324], ["Dy", 0.3269, 0.3331, 0.9269]]}, "structure_after_r2scan": {"lattice_angstrom": [[9.567, 5.524, 0.0], [-9.567, 5.524, 0.0], [0.0, 0.0, 47.056]], "sites_fractional": [["Ga", 0.9989, 0.502, 0.5967], ["Ga", 0.1685, 0.8351, 0.5952], ["Ga", 0.9993, 0.9945, 0.5984], ["Ga", 0.1593, 0.3279, 0.5988], ["Ga", 0.3302, 0.6648, 0.5893], ["Ga", 0.3313, 0.1659, 0.5965], ["Ga", 0.4945, 0.4981, 0.5976], ["Ga", 0.6661, 0.8353, 0.597], ["Ga", 0.4976, 0.0007, 0.5917], ["Ga", 0.6664, 0.332, 0.5978], ["Ga", 0.832, 0.662, 0.5991], ["Ga", 0.8287, 0.1631, 0.5942], ["N", 0.1656, 0.6678, 0.5816], ["N", 0.3319, 0.0008, 0.5811], ["N", 0.1647, 0.1651, 0.5833], ["N", 0.3278, 0.4964, 0.5826], ["N", 0.4976, 0.832, 0.5814], ["N", 0.4981, 0.3337, 0.5836], ["N", 0.6643, 0.6662, 0.5849], ["N", 0.8341, 0.9979, 0.5827], ["N", 0.6642, 0.166, 0.5811], ["N", 0.8317, 0.4983, 0.5826], ["N", 0.9983, 0.8278, 0.5832], ["N", 0.9964, 0.3321, 0.5832], ["Ga", 0.1647, 0.6667, 0.5401], ["Ga", 0.3324, 0.0006, 0.5402], ["Ga", 0.166, 0.1662, 0.542], ["Ga", 0.3325, 0.4972, 0.5408], ["Ga", 0.5013, 0.834, 0.5398], ["Ga", 0.5001, 0.3331, 0.5419], ["Ga", 0.6671, 0.6664, 0.5424], ["Ga", 0.8344, 0.9997, 0.5414], ["Ga", 0.6674, 0.1684, 0.5403], ["Ga", 0.8328, 0.5001, 0.5417], ["Ga", 0.9988, 0.8324, 0.5418], ["Ga", 0.0002, 0.3336, 0.5416], ["N", 0.0, 0.5, 0.5275], ["N", 0.1667, 0.8333, 0.5275], ["N", 0.0, 0.0, 0.5275], ["N", 0.1667, 0.3333, 0.5275], ["N", 0.3333, 0.6667, 0.5275], ["N", 0.3333, 0.1667, 0.5275], ["N", 0.5, 0.5, 0.5275], ["N", 0.6667, 0.8333, 0.5275], ["N", 0.5, 0.0, 0.5275], ["N", 0.6667, 0.3333, 0.5275], ["N", 0.8333, 0.6667, 0.5275], ["N", 0.8333, 0.1667, 0.5275], ["Ga", 0.0, 0.5, 0.4859], ["Ga", 0.1667, 0.8333, 0.4859], ["Ga", 0.0, 0.0, 0.4859], ["Ga", 0.1667, 0.3333, 0.4859], ["Ga", 0.3333, 0.6667, 0.4859], ["Ga", 0.3333, 0.1667, 0.4859], ["Ga", 0.5, 0.5, 0.4859], ["Ga", 0.6667, 0.8333, 0.4859], ["Ga", 0.5, 0.0, 0.4859], ["Ga", 0.6667, 0.3333, 0.4859], ["Ga", 0.8333, 0.6667, 0.4859], ["Ga", 0.8333, 0.1667, 0.4859], ["N", 0.1667, 0.6667, 0.4723], ["N", 0.3333, 1.0, 0.4723], ["N", 0.1667, 0.1667, 0.4723], ["N", 0.3333, 0.5, 0.4723], ["N", 0.5, 0.8333, 0.4723], ["N", 0.5, 0.3333, 0.4723], ["N", 0.6667, 0.6667, 0.4723], ["N", 0.8333, 1.0, 0.4723], ["N", 0.6667, 0.1667, 0.4723], ["N", 0.8333, 0.5, 0.4723], ["N", 0.0, 0.8333, 0.4723], ["N", 1.0, 0.3333, 0.4723], ["Ga", 0.1667, 0.6667, 0.4307], ["Ga", 0.3333, 1.0, 0.4307], ["Ga", 0.1667, 0.1667, 0.4307], ["Ga", 0.3333, 0.5, 0.4307], ["Ga", 0.5, 0.8333, 0.4307], ["Ga", 0.5, 0.3333, 0.4307], ["Ga", 0.6667, 0.6667, 0.4307], ["Ga", 0.8333, 1.0, 0.4307], ["Ga", 0.6667, 0.1667, 0.4307], ["Ga", 0.8333, 0.5, 0.4307], ["Ga", 0.0, 0.8333, 0.4307], ["Ga", 1.0, 0.3333, 0.4307], ["N", 0.0, 0.5, 0.4171], ["N", 0.1667, 0.8333, 0.4171], ["N", 0.0, 0.0, 0.4171], ["N", 0.1667, 0.3333, 0.4171], ["N", 0.3333, 0.6667, 0.4171], ["N", 0.3333, 0.1667, 0.4171], ["N", 0.5, 0.5, 0.4171], ["N", 0.6667, 0.8333, 0.4171], ["N", 0.5, 0.0, 0.4171], ["N", 0.6667, 0.3333, 0.4171], ["N", 0.8333, 0.6667, 0.4171], ["N", 0.8333, 0.1667, 0.4171], ["Ga", 0.0, 0.5, 0.3755], ["Ga", 0.1667, 0.8333, 0.3755], ["Ga", 0.0, 0.0, 0.3755], ["Ga", 0.1667, 0.3333, 0.3755], ["Ga", 0.3333, 0.6667, 0.3755], ["Ga", 0.3333, 0.1667, 0.3755], ["Ga", 0.5, 0.5, 0.3755], ["Ga", 0.6667, 0.8333, 0.3755], ["Ga", 0.5, 0.0, 0.3755], ["Ga", 0.6667, 0.3333, 0.3755], ["Ga", 0.8333, 0.6667, 0.3755], ["Ga", 0.8333, 0.1667, 0.3755], ["N", 0.1667, 0.6667, 0.3619], ["N", 0.3333, 1.0, 0.3619], ["N", 0.1667, 0.1667, 0.3619], ["N", 0.3333, 0.5, 0.3619], ["N", 0.5, 0.8333, 0.3619], ["N", 0.5, 0.3333, 0.3619], ["N", 0.6667, 0.6667, 0.3619], ["N", 0.8333, 1.0, 0.3619], ["N", 0.6667, 0.1667, 0.3619], ["N", 0.8333, 0.5, 0.3619], ["N", 0.0, 0.8333, 0.3619], ["N", 1.0, 0.3333, 0.3619], ["H", 0.3333, 1.0, 0.3402], ["H", 0.1667, 0.1667, 0.3402], ["H", 0.3333, 0.5, 0.3402], ["H", 0.5, 0.8333, 0.3402], ["H", 0.6667, 0.6667, 0.3402], ["H", 0.6667, 0.1667, 0.3402], ["H", 0.8333, 0.5, 0.3402], ["H", 0.0, 0.8333, 0.3402], ["H", 1.0, 0.3333, 0.3402], ["Ga", 0.0072, 0.5218, 0.0012], ["Ga", 0.1556, 0.8166, 0.0025], ["Ga", 0.0128, 0.0048, 0.0001], ["Ga", 0.171, 0.3433, 0.9979], ["Ga", 0.3355, 0.6659, 0.9977], ["Ga", 0.3327, 0.1662, 0.9994], ["Ga", 0.5037, 0.5013, 0.9963], ["Ga", 0.676, 0.8365, 0.999], ["Ga", 0.4959, 0.9955, 0.0003], ["Ga", 0.6624, 0.3312, 0.0004], ["Ga", 0.8402, 0.6708, 0.9998], ["Ga", 0.8352, 0.1695, 0.0064], ["N", 0.1815, 0.6667, 0.0172], ["N", 0.3271, 0.9932, 0.0133], ["N", 0.1709, 0.177, 0.0129], ["N", 0.3388, 0.503, 0.0123], ["N", 0.5053, 0.8331, 0.0115], ["N", 0.498, 0.3337, 0.0135], ["N", 0.6676, 0.6669, 0.013], ["N", 0.8423, 0.0057, 0.0138], ["N", 0.6647, 0.1634, 0.0141], ["N", 0.828, 0.4968, 0.0135], ["N", 0.0005, 0.8364, 0.016], ["N", 0.0016, 0.343, 0.0115], ["Ga", 0.1695, 0.6672, 0.0568], ["Ga", 0.3317, 0.9989, 0.0548], ["Ga", 0.1676, 0.1684, 0.0545], ["Ga", 0.3352, 0.5014, 0.0539], ["Ga", 0.4998, 0.832, 0.0541], ["Ga", 0.4991, 0.3345, 0.0545], ["Ga", 0.6659, 0.6655, 0.0542], ["Ga", 0.8344, 0.9985, 0.0556], ["Ga", 0.6648, 0.1664, 0.0559], ["Ga", 0.832, 0.5, 0.055], ["Ga", 0.9995, 0.8333, 0.0561], ["Ga", 0.0028, 0.3368, 0.0551], ["N", 0.0, 0.5, 0.0688], ["N", 0.1667, 0.8333, 0.0688], ["N", 0.0, 0.0, 0.0688], ["N", 0.1667, 0.3333, 0.0688], ["N", 0.3333, 0.6667, 0.0688], ["N", 0.3333, 0.1667, 0.0688], ["N", 0.5, 0.5, 0.0688], ["N", 0.6667, 0.8333, 0.0688], ["N", 0.5, 0.0, 0.0688], ["N", 0.6667, 0.3333, 0.0688], ["N", 0.8333, 0.6667, 0.0688], ["N", 0.8333, 0.1667, 0.0688], ["Ga", 0.0, 0.5, 0.1104], ["Ga", 0.1667, 0.8333, 0.1104], ["Ga", 0.0, 0.0, 0.1104], ["Ga", 0.1667, 0.3333, 0.1104], ["Ga", 0.3333, 0.6667, 0.1104], ["Ga", 0.3333, 0.1667, 0.1104], ["Ga", 0.5, 0.5, 0.1104], ["Ga", 0.6667, 0.8333, 0.1104], ["Ga", 0.5, 0.0, 0.1104], ["Ga", 0.6667, 0.3333, 0.1104], ["Ga", 0.8333, 0.6667, 0.1104], ["Ga", 0.8333, 0.1667, 0.1104], ["N", 0.1667, 0.6667, 0.124], ["N", 0.3333, 1.0, 0.124], ["N", 0.1667, 0.1667, 0.124], ["N", 0.3333, 0.5, 0.124], ["N", 0.5, 0.8333, 0.124], ["N", 0.5, 0.3333, 0.124], ["N", 0.6667, 0.6667, 0.124], ["N", 0.8333, 1.0, 0.124], ["N", 0.6667, 0.1667, 0.124], ["N", 0.8333, 0.5, 0.124], ["N", 0.0, 0.8333, 0.124], ["N", 1.0, 0.3333, 0.124], ["Ga", 0.1667, 0.6667, 0.1656], ["Ga", 0.3333, 1.0, 0.1656], ["Ga", 0.1667, 0.1667, 0.1656], ["Ga", 0.3333, 0.5, 0.1656], ["Ga", 0.5, 0.8333, 0.1656], ["Ga", 0.5, 0.3333, 0.1656], ["Ga", 0.6667, 0.6667, 0.1656], ["Ga", 0.8333, 1.0, 0.1656], ["Ga", 0.6667, 0.1667, 0.1656], ["Ga", 0.8333, 0.5, 0.1656], ["Ga", 0.0, 0.8333, 0.1656], ["Ga", 1.0, 0.3333, 0.1656], ["N", 0.0, 0.5, 0.1792], ["N", 0.1667, 0.8333, 0.1792], ["N", 0.0, 0.0, 0.1792], ["N", 0.1667, 0.3333, 0.1792], ["N", 0.3333, 0.6667, 0.1792], ["N", 0.3333, 0.1667, 0.1792], ["N", 0.5, 0.5, 0.1792], ["N", 0.6667, 0.8333, 0.1792], ["N", 0.5, 0.0, 0.1792], ["N", 0.6667, 0.3333, 0.1792], ["N", 0.8333, 0.6667, 0.1792], ["N", 0.8333, 0.1667, 0.1792], ["Ga", 0.0, 0.5, 0.2208], ["Ga", 0.1667, 0.8333, 0.2208], ["Ga", 0.0, 0.0, 0.2208], ["Ga", 0.1667, 0.3333, 0.2208], ["Ga", 0.3333, 0.6667, 0.2208], ["Ga", 0.3333, 0.1667, 0.2208], ["Ga", 0.5, 0.5, 0.2208], ["Ga", 0.6667, 0.8333, 0.2208], ["Ga", 0.5, 0.0, 0.2208], ["Ga", 0.6667, 0.3333, 0.2208], ["Ga", 0.8333, 0.6667, 0.2208], ["Ga", 0.8333, 0.1667, 0.2208], ["N", 0.1667, 0.6667, 0.2344], ["N", 0.3333, 1.0, 0.2344], ["N", 0.1667, 0.1667, 0.2344], ["N", 0.3333, 0.5, 0.2344], ["N", 0.5, 0.8333, 0.2344], ["N", 0.5, 0.3333, 0.2344], ["N", 0.6667, 0.6667, 0.2344], ["N", 0.8333, 1.0, 0.2344], ["N", 0.6667, 0.1667, 0.2344], ["N", 0.8333, 0.5, 0.2344], ["N", 0.0, 0.8333, 0.2344], ["N", 1.0, 0.3333, 0.2344], ["H", 0.3333, 1.0, 0.2561], ["H", 0.1667, 0.1667, 0.2561], ["H", 0.3333, 0.5, 0.2561], ["H", 0.5, 0.8333, 0.2561], ["H", 0.6667, 0.6667, 0.2561], ["H", 0.6667, 0.1667, 0.2561], ["H", 0.8333, 0.5, 0.2561], ["H", 0.0, 0.8333, 0.2561], ["H", 1.0, 0.3333, 0.2561], ["O", 0.2799, 0.7487, 0.772], ["N", 0.0301, 0.9819, 0.9607], ["O", 0.8891, 0.4813, 0.6827], ["N", 0.1564, 0.3299, 0.6387], ["Si", 0.7081, 0.1822, 0.8107], ["O", 0.4575, 0.8203, 0.8326], ["Si", 0.4392, 0.4209, 0.7079], ["Dy", 0.3769, 0.1121, 0.7174], ["O", 0.7476, 0.6808, 0.8704], ["O", 0.813, 0.1491, 0.8288], ["O", 0.8213, 0.9602, 0.8642], ["O", 0.638, 0.873, 0.6335], ["O", 0.7606, 0.5401, 0.9136], ["O", 0.0279, 0.6839, 0.748], ["Si", 0.814, 0.8228, 0.8504], ["O", 0.686, 0.7806, 0.8263], ["Si", 0.2516, 0.5568, 0.7015], ["Si", 0.3818, 0.3194, 0.7712], ["O", 0.3266, 0.1248, 0.635], ["O", 0.3484, 0.5094, 0.7206], ["O", 0.4972, 0.1371, 0.9161], ["O", 0.7303, 0.0387, 0.7316], ["O", 0.0381, 0.6502, 0.8245], ["Dy", 0.2256, 0.5354, 0.7888], ["Si", 0.1808, 0.0272, 0.9401], ["O", 0.746, 0.3457, 0.8131], ["O", 0.7283, 0.869, 0.9611], ["Si", 0.445, 0.4344, 0.861], ["Dy", 0.1272, 0.2765, 0.7378], ["Si", 0.136, 0.2771, 0.8406], ["O", 0.7363, 0.8569, 0.6966], ["O", 0.5146, 0.0795, 0.7484], ["O", 0.0051, 0.9757, 0.6361], ["Si", 0.7656, 0.0148, 0.6996], ["O", 0.2399, 0.9176, 0.7419], ["O", 0.8475, 0.8257, 0.9167], ["Si", 0.7415, 0.7239, 0.7097], ["N", 0.2728, 0.4953, 0.9092], ["O", 0.4977, 0.0084, 0.6333], ["Dy", 0.6577, 0.648, 0.7827], ["Si", 0.7061, 0.4523, 0.8283], ["O", 0.0365, 0.6708, 0.9769], ["N", 0.2674, 0.6972, 0.8744], ["O", 0.8796, 0.7253, 0.697], ["O", 0.4878, 0.0104, 0.961], ["O", 0.3581, 0.3021, 0.735], ["O", 0.6293, 0.2916, 0.9626], ["O", 0.1404, 0.4204, 0.8293], ["Dy", 0.5794, 0.1824, 0.8729], ["O", 0.7738, 0.751, 0.7437], ["O", 0.8248, 0.7021, 0.9616], ["O", 0.4584, 0.4905, 0.6361], ["O", 0.3501, 0.9914, 0.6801], ["Si", 0.369, 0.6309, 0.8872], ["O", 0.4869, 0.4245, 0.8936], ["Dy", 0.395, 0.88, 0.9201], ["O", 0.9635, 0.8448, 0.8405], ["Si", 0.1415, 0.082, 0.7919], ["Si", 0.347, 0.8445, 0.8533], ["N", 0.4512, 0.5938, 0.8583], ["O", 0.6696, 0.325, 0.6357], ["O", 0.1873, 0.1205, 0.9137], ["Si", 0.6822, 0.1439, 0.7464], ["O", 0.2853, 0.3131, 0.8544], ["O", 0.3191, 0.3504, 0.681], ["O", 0.1431, 0.0585, 0.7083], ["Si", 0.3459, 0.997, 0.647], ["O", 0.0511, 0.0757, 0.7637], ["Si", 0.5114, 0.7087, 0.8303], ["O", 0.9222, 0.1301, 0.6888], ["O", 0.0291, 0.5292, 0.6347], ["N", 0.3359, 0.1491, 0.9592], ["N", 0.2552, 0.8974, 0.8336], ["O", 0.0143, 0.2246, 0.865], ["O", 0.55, 0.1014, 0.8226], ["O", 0.1924, 0.8864, 0.9324], ["O", 0.0934, 0.9092, 0.7948], ["O", 0.268, 0.3697, 0.7766], ["O", 0.6515, 0.0279, 0.6792], ["Dy", 0.6875, 0.46, 0.6678], ["O", 0.9847, 0.6617, 0.8839], ["Dy", 0.0533, 0.534, 0.8592], ["Si", 0.8459, 0.1182, 0.8611], ["O", 0.4972, 0.5003, 0.9572], ["Dy", 0.9538, 0.3416, 0.6611], ["Dy", 0.9865, 0.672, 0.9324], ["O", 0.2147, 0.8484, 0.6343], ["Si", 0.0839, 0.8161, 0.8251], ["N", 0.3155, 0.1573, 0.7846], ["Dy", 0.3699, 0.9834, 0.7899], ["Si", 0.3133, 0.4428, 0.6537], ["Si", 0.8176, 0.5895, 0.8822], ["Dy", 0.1087, 0.1252, 0.6671], ["O", 0.5431, 0.3957, 0.8398], ["O", 0.5187, 0.3306, 0.6977], ["O", 0.7671, 0.5945, 0.8119], ["O", 0.1765, 0.3773, 0.9588], ["Si", 0.4936, 0.1583, 0.9497], ["O", 0.4622, 0.6338, 0.7996], ["O", 0.0667, 0.4124, 0.7578], ["O", 0.096, 0.406, 0.6997], ["O", 0.4975, 0.7514, 0.9068], ["O", 0.0563, 0.5185, 0.9322], ["O", 0.7609, 0.2897, 0.7303], ["Si", 0.8664, 0.8632, 0.9494], ["Dy", 0.6273, 0.6415, 0.9224], ["Si", 0.1973, 0.5153, 0.9391], ["O", 0.3148, 0.5787, 0.6687], ["O", 0.8352, 0.6419, 0.6376], ["Dy", 0.022, 0.8858, 0.7389], ["O", 0.5423, 0.4337, 0.7741], ["N", 0.2089, 0.6722, 0.7135], ["Si", 0.1996, 0.7529, 0.7431], ["O", 0.7765, 0.456, 0.8604], ["O", 0.5949, 0.5777, 0.7026], ["O", 0.4435, 0.9638, 0.8765], ["O", 0.7548, 0.1595, 0.8812], ["O", 0.3028, 0.6607, 0.9583], ["Dy", 0.0167, 0.6918, 0.6627], ["Si", 0.6469, 0.0124, 0.6454], ["Dy", 0.9585, 0.4784, 0.7284], ["O", 0.0972, 0.1494, 0.8182], ["O", 0.7331, 0.1489, 0.779], ["O", 0.7911, 0.1496, 0.6335], ["Dy", 0.321, 0.3314, 0.9271]]}, "definitions": "The barrier for holes is the channel's valence edge less the insulator's, and that for electrons is the insulator's conduction edge less the channel's. By our own rule, the glass's valence edge passes over one filled level for every 20 anions, which in oxides usually puts it 0.2 to 0.7 eV under the highest, and with nitrogen can put it further. Its conduction edge passes over up to as many empty levels that are spread over fewer than ten atoms.", "run_times": ["r²SCAN and HSE06 on the channel's crystal in our DFT code (4 atoms): 11 s on 16 vCPUs (Intel Xeon).", "melt, quench and vibrations of the glass with PET-MAD, 6 runs (109 atoms): 2,090 to 2,168 s each on 4 vCPUs (AMD EPYC).", "r²SCAN relaxation of the glass in our DFT code, 6 runs (109 atoms): 207 to 809 s each on 16 vCPUs (AMD EPYC, Intel Xeon).", "levels of the glass in our DFT code, once with HSE06 and twice with dielectric-dependent PBE0, 6 runs (109 atoms): 209 to 1,021 s each on 16 vCPUs (AMD EPYC, Intel Xeon).", "melt and quench of the insulator on the channel with PET-MAD, 10 runs (293 atoms): 909 to 2,349 s each on 16 vCPUs (AMD EPYC, Intel Xeon).", "r²SCAN relaxation of the stack in our DFT code, 10 runs (383 atoms): 430 to 835 s each on 16 vCPUs (AMD EPYC, Intel Xeon)."]}